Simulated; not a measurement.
{"material": "amorphous Fe₇₉B₁₁Si₁₀", "nominal_atomic_percent": {"B": 11.0, "Fe": 79.0, "Si": 10.0}, "how_its_cells_were_made": "The learned potential PET-OMat-S 1.0 cooled 4 melts of about 100 atoms (starting temperature 2400 to 2500 K) at 66 to 70 K/ps, with its pressure corrected to DFT's, to 45% of their starting temperature, and then to 300 K in a few ps. VASP, in r²SCAN at one k-point, with collinear spin from a ferromagnetic start, then relaxed each glass's atoms and volume at 0 K. So fast a quench leaves more disorder than a real glass has, and the composition may really crystallise or unmix.", "cell": "Number 3 of 4. One cell's values scatter about the glass's.", "atoms_in_the_cell": {"B": 10, "Fe": 77, "Si": 10}, "structure": {"method": "A learned potential's quench, relaxed in r²SCAN by VASP.", "cubic_cell_side_angstrom": 10.291, "positions_angstrom": {"B": [[8.88, 8.8, 0.14], [3.44, 3.19, 8.52], [2.59, 4.08, 1.4], [2.45, 0.37, 0.77], [7.13, 0.92, 4.88], [2.65, 9.57, 3.54], [10.19, 1.81, 3.81], [9.39, 5.63, 2.32], [2.8, 5.65, 5.29], [6.24, 2.13, 7.8]], "Fe": [[2.95, 9.69, 6.95], [6.75, 0.61, 9.06], [5.74, 7.33, 4.25], [7.94, 2.5, 3.76], [1.96, 4.04, 9.63], [4.83, 3.35, 6.97], [6.72, 8.47, 10.2], [8.43, 7.09, 1.27], [6.73, 4.9, 7.59], [7.8, 0.08, 1.04], [1.62, 7.1, 6.28], [4.93, 9.25, 8.58], [1.56, 2.93, 3.36], [9.69, 9.12, 2.06], [9.64, 6.11, 7.18], [0.84, 8.73, 4.29], [10.09, 2.85, 9.97], [4.67, 8.86, 2.48], [0.43, 7.91, 0.05], [8.46, 0.48, 6.54], [1.03, 4.41, 5.54], [8.3, 2.44, 8.08], [8.08, 4.26, 1.37], [2.28, 6.15, 0.48], [0.15, 3.92, 7.83], [3.86, 3.16, 2.72], [5.96, 3.31, 9.49], [7.76, 5.51, 3.62], [0.37, 0.12, 0.17], [5.99, 2.08, 1.5], [7.4, 6.71, 6.05], [6.24, 0.35, 3.09], [9.9, 5.66, 10.27], [2.26, 8.74, 1.64], [3.91, 2.62, 0.25], [4.63, 0.06, 0.48], [4.34, 9.88, 4.67], [4.38, 1.31, 8.38], [8.67, 4.37, 5.87], [3.35, 3.62, 5.08], [0.56, 4.3, 1.54], [1.09, 0.4, 2.61], [0.7, 8.58, 8.06], [9.48, 1.91, 1.88], [8.93, 9.85, 8.75], [4.48, 4.91, 1.04], [2.08, 5.29, 3.33], [0.63, 6.96, 2.37], [10.0, 2.31, 5.75], [2.65, 9.23, 9.52], [2.04, 2.42, 7.02], [4.45, 7.47, 0.11], [8.4, 7.24, 8.88], [1.89, 0.94, 4.76], [0.6, 10.16, 6.34], [3.59, 0.87, 2.54], [7.17, 8.88, 7.52], [4.46, 5.36, 3.86], [5.84, 0.45, 6.54], [7.07, 9.17, 5.02], [9.1, 0.11, 4.13], [9.76, 4.05, 3.63], [7.15, 2.56, 6.06], [2.13, 1.38, 9.2], [8.62, 7.74, 3.86], [5.06, 8.3, 6.33], [5.35, 2.19, 4.33], [2.62, 4.82, 7.27], [3.34, 7.35, 8.06], [10.12, 6.32, 4.75], [6.24, 4.49, 5.15], [4.64, 5.92, 6.37], [3.12, 7.66, 4.43], [4.39, 5.16, 8.92], [6.07, 6.53, 1.98], [6.64, 5.77, 10.12], [1.69, 2.2, 1.13]], "Si": [[6.13, 4.05, 2.74], [8.38, 4.47, 9.13], [5.86, 7.04, 8.28], [7.91, 2.19, 0.1], [0.07, 1.38, 8.04], [1.23, 6.21, 8.6], [3.63, 6.82, 2.26], [3.83, 1.45, 5.97], [7.06, 8.62, 2.46], [9.28, 8.38, 6.16]]}}, "density": {"method": "The volume that VASP's r²SCAN gave after the learned potential's quench.", "known_error": "Against 31 measured amorphous metals it was 3% high on average, and its root-mean-square error in a change was 9%.", "g_per_cm3": 7.14}}